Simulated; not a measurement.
{"formula": "BaSr3Ti4O12", "space_group": "P4/mmm", "property": "point defect", "of": {"defect": "O vacancy", "site": ["O", "2h", 0.5, 0.5, 0.2522]}, "method": {"name": "HSE06 supercell at one k-point, with the atoms held where r²SCAN left them after a search in PBEsol, and corrected for its size", "program": "VASP 6.6.1, with our DFT code for the band gap and the permittivities, and pydefect 0.10.1 for the correction", "known_error": "Seven anion vacancies' levels were 0.5 eV from measured ones on average."}, "notes": ["A shallow level's depth isn't the hybrid's own, since the model takes its mass and permittivity from the study in r²SCAN. In such a compound of Ti, HSE06's gap may be too wide as well as too narrow, and the levels' depths err with it.", "The remaining notes are on the crystal's structure and ground state.", "The gap in r²SCAN is typically 20 to 30% too narrow, by our tests."], "caution": "Some of these results are doubtful; see the notes after them.", "values": {"host_band_gap_eV": 3.29, "stable_charges": [2, 1, 0], "further_charges_may_be_stable": true, "transition_levels": [{"charges": "+2/+1", "above_valence_band_eV": 3.29, "below_conduction_band_eV": 0.0, "kind": "shallow donor"}, {"charges": "+1/0", "above_valence_band_eV": 3.29, "below_conduction_band_eV": 0.0, "kind": "shallow donor"}]}, "structure": {"cell": {"a": 3.929, "c": 15.716}, "sites": [["Ba", "1a", 0, 0, 0], ["Sr", "1b", 0, 0, 0.5], ["Sr", "2g", 0, 0, 0.2524], ["Ti", "2h", 0.5, 0.5, 0.1288], ["Ti", "2h", 0.5, 0.5, 0.3762], ["O", "1c", 0.5, 0.5, 0], ["O", "1d", 0.5, 0.5, 0.5], ["O", "2h", 0.5, 0.5, 0.2522], ["O", "4i", 0, 0.5, 0.1305], ["O", "4i", 0, 0.5, 0.3762]], "relaxed_in": "r²SCAN", "starting_structure": "a calculated one from the Materials Project"}, "ground_state": {"method": "r²SCAN", "program": "our DFT code", "energy_above_hull_meV_per_atom": 4, "magnetic_order": "none"}, "notes_on_the_results": {"notes": ["By its imaginary polar vibration the perfect crystal would distort at 0 K, and these numbers are for the undistorted form.", "Charges from +2 to 0 were calculated, in a supercell of 100 atoms whose images lie 8.8 Å apart. There, at one mean-value k-point, away from Γ, VASP relaxed eight defect structures with PBEsol, and then, with r²SCAN, the best at each charge that the defect held. A relaxation stops, often at its first step in the second functional, once it is predicted to gain under 4 meV more in the first or 8 meV in the second, and that gain is counted. One that runs out of steps may have up to 50 meV left. The size correction (after Kumagai and Oba) uses a static permittivity taken as over 200. In our DFT code's perturbation theory with r²SCAN a polar vibration is imaginary, at 133i cm⁻¹, so the crystal has no static permittivity of its own, and that vibration is taken as real and very soft. Of three sites it is on the one that is lowest at a charge of +2, by 0.07 and 0.38 eV in PBEsol. Its other charges were started only there, and on another site its levels may differ. Of the five sites that O has, only three were calculated.", "VASP then ran HSE06 on two of the defect's structures and on the perfect cell, with the atoms held. Those are the states that were stable in r²SCAN or might become so, and the hybrid hasn't tested any other charge. The valence-band top is the perfect cell's highest level, moved by r²SCAN's step from its k-point to the true top, and the gap of 3.3 eV is HSE06's by our DFT code.", "As the Fermi level rises through the gap, the defect's charge goes from +2 to +1, then 0. (+2/+1) is shallow: no deeper state of its electron was found, and a hydrogen-like model with a calculated band mass of 0.84 free-electron masses binds it by under 0.01 eV. (+1/0) is shallow: no deeper state of its electron was found, and a hydrogen-like model with a calculated band mass of 0.84 free-electron masses binds it by under 0.01 eV. No negative state was found to be stable in the gap.", "Counting from the valence-band top, the study from r²SCAN's energies, in the same gap, has (+2/+1) shallow, under 0.01 eV from the conduction-band bottom by a hydrogen-like model; (+1/0) shallow, under 0.01 eV from the conduction-band bottom by a hydrogen-like model.", "At a charge of +2, its 2 nearest Ti (at first 1.94 Å away) move about 0.15 Å outwards.", "In HSE06 some of the charge is in a band at a charge of +1, so that state is left out.", "No run was made at a negative charge, since the search stops where PBEsol shows no level of the defect's own for more electrons, so such a state isn't ruled out.", "These further numbers aren't settled. A state at a charge of +1 isn't counted, since some of the charge is in a band. If it is counted, then by HSE06's own states, at +2 and +1, (+2/+1) lies 0.02 eV inside the conduction band. The energy of so spread an electron depends on the cell. At its one k-point, the perfect crystal's lowest empty level lies 0.10 eV above the conduction-band bottom, and the electron gains up to 0.11 eV by exchange with itself."]}, "run_times": {"this_property": ["Our DFT code, r²SCAN single point (20 atoms, 32 k-points): 9 s on 4 vCPUs (AMD EPYC).", "Our DFT code, HSE06 single point with band energies (20 atoms, 36 k-points, bands at 1 k-point): 37 s on 16 vCPUs (AMD EPYC).", "Our DFT code, r²SCAN single point with band energies (20 atoms, 98 k-points, bands at 4 k-points): 14 s on 4 vCPUs (AMD EPYC).", "Our DFT code, r²SCAN DFPT Γ-point phonons, permittivity and Born charges with their ground state (20 atoms, 64 k-points, further k-points of its own for the field's response): 61 s on 16 vCPUs (AMD EPYC).", "pydefect, finite-size charge corrections, 8 runs: 2 to 3 s each on 4 vCPUs, summing to 21 s.", "Its runs, timed or not, include those on the perfect crystal, and the semilocal search for the defect's structures."]}}